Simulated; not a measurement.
{"formula": "TmCuSn", "space_group": "P6_3/mmc", "property": "electric field gradients and quadrupole couplings", "method": {"name": "r²SCAN", "program": "our DFT code", "known_error": "In our tests on 74 crystals, 83 quadrupole couplings of various elements lay typically 10% from the measured ones, and within 25% four times in five, though small ones can be far off."}, "notes": ["The gradients are for atoms at rest. Vzz is the tensor's principal value of largest size. A coupling is the size of eQVzz/h, for the isotope's tabulated quadrupole moment Q (Stone, IAEA, INDC(NDS)-0833, 2021).", "Spin–orbit coupling is left out, which can move the gradients at and beside Sn. In our tests it moved some heavy elements' by next to nothing, and Bi's in Bi₂Se₃ by over half.", "In our tests on five metals of lanthanides with 4f in the core, each relaxed in both codes, our DFT code's and VASP's gradients at atoms other than the lanthanide and Pt differed by up to a quarter, and small ones and their asymmetries by more.", "Any hyperfine field from the 4f moments of Tm is left out.", "The remaining notes are on the crystal's structure and ground state.", "A real form can lie above another if it is made at high pressure or temperature. DFT can also misrank two forms, as r²SCAN puts rutile above anatase, and hcp Co above bcc.", "Tm is calculated as trivalent, with its 4f electrons held in the core, so their moment and levels are left out. Its PAW file is pslibrary's, regenerated with an added f projector that was set by agreement with VASP.", "The ground state's values with spin–orbit coupling are our DFT code's without it, plus the changes that VASP finds in r²SCAN, since our DFT code can't add it with our PAW files that hold 4f electrons in the core."], "caution": "Some of these results are doubtful; see the notes after them.", "values": {"sites": {"Tm": {"Vzz_1e21_V_per_m2": null}, "Cu": {"Vzz_1e21_V_per_m2": 3.42, "asymmetry": 0.0, "Vzz_axis": "along c", "isotope": "63Cu", "quadrupole_coupling_size_MHz": 18.2, "highest_NQR_line_MHz": 9.09}, "Sn": {"Vzz_1e21_V_per_m2": 4.34, "asymmetry": 0.0}}}, "structure": {"cell": {"a": 4.448, "c": 7.311}, "sites": [["Tm", "2a", 0, 0, 0], ["Cu", "2c", "1/3", "2/3", 0.25], ["Sn", "2d", "1/3", "2/3", 0.75]], "relaxed_in": "r²SCAN", "starting_structure": "a calculated one from the Materials Project"}, "ground_state": {"method": "r²SCAN", "program": "our DFT code", "energy_above_hull_meV_per_atom": 87, "magnetic_order_without_4f_moments": "none"}, "notes_on_the_results": {"notes": ["In 10²¹ V/m², Vzz comes out as −4.31 (asymmetry 0.00) at Tm. That isn't given as a value, since the 4f electrons are frozen as a round shell, which leaves out their own gradient.", "By Löwdin's projections, Cu's d orbitals hold 9.74 electrons, and dxy + dx²−y² − (dxz + dyz)/2 − dz² is −0.07, with z along the axis of Vzz. These counts move charge from anions to cations, so they compare only between sites with like neighbours, and to about 0.03 electron. A positive imbalance makes Vzz more positive, but uneven p orbitals, which aren't counted, often outweigh it.", "At Sn, a coarser mesh of k-points may change the gradient by up to a quarter, or by 0.04 × 10²¹ V/m² where it is small.", "The remaining notes are on the crystal's structure and ground state.", "The crystal lies 87 meV per atom above another structure of this formula, one built by analogy with a form of TmAuSn, in space group F-43m."]}, "run_times": {"this_property": ["Our DFT code, r²SCAN single point with electric field gradients, 2 runs (6 atoms): 15 s (1,764 k-points) and 29 s (3,564 k-points) on 4 vCPUs (AMD EPYC).", "Our DFT code, r²SCAN single point (6 atoms, 847 k-points): 16 s on 4 vCPUs (AMD EPYC).", "Together these used 4.0 vCPU-minutes."]}}